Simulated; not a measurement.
{"formula": "SrMg2S3", "space_group": "P-3m1", "property": "point defect", "of": {"defect": "Mg on Sr's site"}, "method": {"name": "r²SCAN supercell at one k-point, searched from several starting structures in PBEsol, corrected for its size, and set against HSE06's band edges", "program": "VASP 6.6.1, with our DFT code for the band edges and the permittivity, and pydefect 0.10.1 for the correction", "known_error": "This sort of defect wasn't checked systematically, but donors' levels deeper than 0.1 eV were 0.4 eV from measured ones on average, and anion vacancies' 0.6 eV, and localised holes were up to 0.8 eV too deep; formation energies were 0.5 eV off for Schottky and Frenkel pairs, nearly all in halides, and a like calculation of neutral oxygen vacancies was 0.8 eV off."}, "notes": ["Charges from +2 to −2 were calculated, in a supercell of 54 atoms whose images lie 11.6 Å apart. There, at one mean-value k-point, away from Γ, VASP relaxed 17 defect structures with PBEsol, and then, with r²SCAN, the best at each charge that the defect held. A relaxation stops, often at its first step in the second functional, once it is predicted to gain under 4 meV more in the first or 8 meV in the second, and that gain is counted. One that runs out of steps may have up to 50 meV left. The size correction (after Kumagai and Oba) uses a static permittivity of 13.7 to 15.2 by axis.", "The remaining notes are on the crystal's structure and ground state.", "The gap in r²SCAN is typically 20 to 30% too narrow, by our tests."], "caution": "Some of these results are doubtful; see the notes after them.", "structure": {"cell": {"a": 3.875, "c": 9.542}, "sites": [["Sr", "1a", 0, 0, 0], ["Mg", "2d", "1/3", "2/3", 0.3461], ["S", "1b", 0, 0, 0.5], ["S", "2d", "1/3", "2/3", 0.8029]], "relaxed_in": "r²SCAN", "starting_structure": "a calculated one from the Open Quantum Materials Database"}, "values": {"host_band_gap_eV": 3.54, "stable_charges": [2, 1, 0], "transition_levels": [{"charges": "+2/+1", "above_valence_band_eV": 0.25, "below_conduction_band_eV": 3.29}, {"charges": "+1/0", "above_valence_band_eV": 0.31, "below_conduction_band_eV": 3.22, "kind": "hole localised at the defect"}], "formation_energy_with_fermi_level_at_valence_band_top_eV": {"+2": -0.57, "+1": -0.32, "0": -0.01}, "formation_energy_with_fermi_level_in_mid_gap_eV": -0.01, "growth_for_these_energies": {"favours_the_defect": "most", "chemical_potentials_from_elements_at_0_K_eV": {"Mg": 0.0, "Sr": -1.57}, "in_equilibrium_with": ["the phases into which the crystal would decompose, in its place", "solid MgS from the Materials Project", "solid SrS from the Materials Project"]}, "unpaired_electrons": {"+2": 0, "+1": 1, "0": 0}, "capture_of_a_carrier": {"charge_before": 1, "captures": "electron", "zero_phonon_line_eV": 3.22, "relaxation_energy_eV": 1.1, "mean_phonon_energy_meV": 30, "huang_rhys_factor": 36.8, "classical_barrier_to_nonradiative_capture_eV": 1.02, "emission_peak_if_radiative_eV": 2.12, "emission_width_at_300_K_eV": 0.59}}, "ground_state": {"method": "r²SCAN", "program": "our DFT code", "energy_above_hull_meV_per_atom": 76, "magnetic_order": "none"}, "notes_on_the_results": {"notes": ["Aligned by the mean electrostatic potential, HSE06's valence-band top lies 0.43 eV below r²SCAN's, and its conduction-band bottom 0.12 eV above r²SCAN's, whose gap is 2.99 eV with the supercell's settings. Unless it is said below, a deep level stays put while those edges move, so its depth changes by that edge's shift.", "At the level (+1/0) the hole is localised on a pair of S that were 3.63 Å apart. Its energy is taken from the orbital that it empties, in the distorted cell with that orbital filled, since r²SCAN would spread it out, and moves with the valence-band top from r²SCAN to HSE06.", "At a charge of 0, it has 6 S at 2.75 Å, where Sr had 6 S at 2.92 Å. At a charge of +2, it has 5 S at 2.44 to 2.66 Å, where Sr had 6 S at 2.92 Å (of which 1 S is now 3.57 Å away), and lies 0.7 Å off the site, and 2 S atoms have moved 1.0 Å towards the defect's site, and two S have formed a bond of 2.13 Å. At a charge of +1 the defect has the localised hole. It is shared by two S, which close from 3.63 to 2.99 Å and hold 42% of its orbital each.", "These energies put the crystal 76 meV per atom above its competing phases of other formulas, so it is taken as level with them, which narrows the chemical potentials' range or fixes them.", "At a charge of +1 the defect can capture an electron from the conduction-band bottom, which frees 3.22 eV. The atoms then move, by 4.4 amu^½ Å in mass-weighted distance, and give 1.10 eV to phonons, so the emission peaks at 2.12 eV. Of that relaxation, 0.26 eV is the correction for the cell's size, mostly for the ions' polarisation beyond it. The motion and its forces are only those within the cell. By the forces that set off that motion, the phonons' mean energy is 30 meV, and so the Huang–Rhys factor is 37. That makes the band 0.43 eV wide at half its height in the cold, and 0.59 eV at 300 K. The two states' parabolas cross 1.0 eV up, which is the classical barrier to capture without light. Any error in HSE06's gap passes into these energies. Stiff modes rule the phonons' mean energy, so the Huang–Rhys factor is a lower bound. In our tests in GaN, this method's emission peaks were 0.15 to 0.9 eV too low.", "That near the valence-band top, and at so high a charge, (+2/+1) may not lie in the gap at all, given the error of the correction for the cell's size.", "With the Fermi level at the valence-band top, the formation energy is 8.25 eV at a charge of −2. By these runs that charge is never stable, and in a larger cell the defect may not keep it.", "With the Fermi level less than 0.32 eV above the valence-band top its energy is below zero, so it would form until it had pushed the Fermi level back. No growth is in equilibrium with so unstable a crystal. Its own atoms' chemical potentials are on average 0.08 eV higher than those that are used, and one element's may be many times that, which would shift the formation energies, but not the levels. When neutral it costs about nothing, so it mixes freely with the host.", "The charge +1 is stable by only 0.03 eV, which is within this method's error, so it may not be stable at all. An electron that might trap itself beside it wasn't sought. This Mg has no valence electron left to give once the defect's charge is 0, so at +2 the further holes are on the host's atoms. Only the nearest neighbours are listed, so longer bonds may be left out. HSE06 often makes so wide a gap too narrow, by a few tenths of an eV or, in the widest, by over 2 eV, so levels may lie further from one edge or both than is given, and one just inside the true gap may be missed. The edges' error also passes into the formation energies of charged states, and of those with a shallow or localised carrier."]}, "run_times": {"this_property": ["Our DFT code, r²SCAN single point (6 atoms, 72 k-points): 7 s on 4 vCPUs (Intel Xeon).", "Our DFT code, HSE06 single point with band energies (6 atoms, 50 k-points, bands at 2 k-points): 9 s on 16 vCPUs (AMD EPYC).", "Our DFT code, r²SCAN single point with band energies (6 atoms, 144 k-points, bands at 4 k-points): 8 s on 4 vCPUs (Intel Xeon).", "Our DFT code, r²SCAN DFPT Γ-point phonons, permittivity and Born charges with their ground state (6 atoms, 72 k-points, further k-points of its own for the field's response): 21 s on 4 vCPUs (Intel Xeon).", "pydefect, finite-size charge corrections, 18 runs: 2 to 4 s each on 4 vCPUs (AMD EPYC), summing to 48 s.", "Its runs, timed or not, include those on the perfect crystal, and any on an element, but not those behind its hull of competing phases."]}}